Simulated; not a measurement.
{"formula": "Ca6PdAg2", "space_group": "Immm", "property": "orbital make-up of the electronic states", "method": {"name": "r²SCAN, with Löwdin's projections of the states", "program": "our DFT code", "known_error": "In our tests on 61 crystals, our DFT code and VASP agreed within 0.05 eV on a centre and 1 point on a share nine times in ten, but another choice of orbitals often changes a share by 10 to 60% of itself, and typically moves a centre by 0.1 eV, or by 0.3 for an early metal's d and 0.7 for a metal's p."}, "notes": ["Our DFT code projects the states on free atoms' orbitals, made orthogonal by Löwdin's method, and our own script averages over energy, so counts and shares are approximate.", "A shell's centre is the mean energy of the middle 80% of its filled states, over all its element's atoms, and its marks are the means around their 10% and 90% points. Its count includes its share of the bonds, so a formally empty shell has one too.", "Energies are from the Fermi level, and states are counted down to −12 eV. A shell may have gaps between its marks, so its centre is a mean and needn't be a level. Weight in a distant band can pull a mark far out, and the centre too.", "Densities of states are of both spins, and are converged to about 5%, except beside narrow peaks and in dips. Those at the Fermi level are averaged over about 0.1 eV, so beside a steep edge they take in its tail.", "The rest of the states lies in shells that aren't named, such as most elements' outer s, or in no orbital, as between the atoms. Most metals' empty p shells aren't projected on, so their neighbours' counts and shares take in part of that weight.", "The empty d shell of Ca is projected on for the shares, and not for the counts.", "The d shell of Ca is wide enough to take in part of the neighbours' states, so its weight at the Fermi level can be too high."], "values": {"filled_shells": {"Pd 4d": {"electrons_per_atom": 9.7, "centre_eV": -2.51, "lower_mark_eV": -2.8, "upper_mark_eV": -2.2}, "Ag 4d": {"electrons_per_atom": 9.9, "centre_eV": -5.27, "lower_mark_eV": -5.7, "upper_mark_eV": -4.8}}, "states_at_the_fermi_level_per_eV_per_atom": 0.62, "mean_states_per_eV_per_atom_in_ranges_from_the_fermi_level": {"−1.5 to 0 eV": 0.49, "−0.3 to 0 eV": 0.6, "0 to 0.3 eV": 0.79, "0 to 1.5 eV": 0.88}, "shares_at_the_fermi_level_percent": {"Ca 3d": 58, "Pd 4d": 2, "Ag 4d": 1, "the rest": 39}, "states_at_the_fermi_level_per_eV_per_atom_of_its_element": {"Ca 3d": 0.54, "Pd 4d": 0.092, "Ag 4d": 0.027}}, "structure": {"cell": {"a": 9.993, "b": 10.186, "c": 10.604}, "sites": [["Ca", "8l", 0, 0.1825, 0.2611], ["Ca", "8m", 0.3059, 0, 0.3384], ["Ca", "8n", 0.2637, 0.1692, 0], ["Pd", "2a", 0, 0, 0], ["Pd", "2c", 0.5, 0.5, 0], ["Ag", "4g", 0, 0.3191, 0], ["Ag", "4j", 0.5, 0, 0.1274]], "relaxed_in": "r²SCAN", "starting_structure": "a calculated one from the Alexandria database"}, "ground_state": {"method": "r²SCAN", "program": "our DFT code", "energy_above_hull_meV_per_atom": 87, "magnetic_order": "none"}, "notes_on_the_results": {"notes": ["Within 1.5 eV of the Fermi level the density of states, per eV and atom and averaged over about 0.1 eV, is highest (1.13) at +0.90 eV. Within 1.5 eV of the Fermi level it is lowest (0.31) at −1.00 eV."]}, "run_times": {"this_property": ["Our DFT code, r²SCAN single point with density of states, 2 runs (18 atoms, 5×5×5 k-mesh, 9×9×9 k-mesh for the density of states): 76 to 91 s each on 16 vCPUs (Intel Xeon).", "Of these, the runs added for the analysis of the shells (methods run: r²SCAN) used 20 vCPU-minutes.", "Of these, the runs added for the analysis of the Fermi level (methods run: r²SCAN) used 24 vCPU-minutes.", "A calculation may also rest on runs that weren't added for it."]}}